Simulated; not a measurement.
{"formula": "CeTh3Bi4", "space_group": "Cmmm", "property": "Bader charges", "method": {"name": "r²SCAN+rVV10, with Bader's analysis of the density", "program": "our DFT code", "known_error": "In our tests on over 100 crystals, our DFT code's and VASP's mean charges of an element differed by 0.01 e in the median, and by about 0.3 e at most, in perchlorates, where our DFT code's match a calculation with all the electrons."}, "notes": ["A Bader charge is not an oxidation state: in a salt it's usually smaller, and in an alloy it also counts how the atoms share the space.", "Our own script averages the atoms' charges, and gives any maximum of the density on a bond between two like atoms of a non-metal or metalloid to those atoms.", "Electrons between the atoms, as in an electride, count as an atom's unless the density has a maximum there.", "The values leave out spin–orbit coupling.", "The remaining notes are on the crystal's structure and ground state.", "r²SCAN leaves the 4f electron of trivalent Ce at the Fermi level, which can make an insulator a metal. A partly filled 4f shell has several states in r²SCAN, and a calculation can end in one that is up to 0.1 eV per atom above the lowest.", "r²SCAN+rVV10 can give a metal moments that are too large, or that the real one lacks, and can choose the wrong order."], "caution": "The crystal's structure or ground state is in some doubt; see the notes after the results.", "structure": {"cell": {"a": 9.172, "b": 12.953, "c": 4.581}, "sites": [["Ce", "2a", 0, 0, 0], ["Th", "2b", 0.5, 0, 0], ["Th", "4f", 0.25, 0.25, 0.5], ["Bi", "4h", 0.2511, 0, 0.5], ["Bi", "4i", 0, 0.2501, 0]], "relaxed_in": "r²SCAN+rVV10", "starting_structure": "a calculated one from the Open Quantum Materials Database"}, "values": {"mean_charges_e": {"Ce": 1.44, "Th": 1.67, "Bi": -1.61}, "mean_basin_volumes_Å3": {"Ce": 24.0, "Th": 26.8, "Bi": 41.9}}, "ground_state": {"method": "r²SCAN+rVV10", "program": "our DFT code", "energy_above_hull_meV_per_atom": 8, "magnetic_order": "ferromagnetic", "kind_of_order_is_decided_in_this_method": false}, "notes_on_the_results": {"notes": ["The remaining notes are on the crystal's structure and ground state.", "The magnetic order is undecided, since the lowest states are too close to rank with confidence."]}, "run_times": {"this_property": ["Our DFT code, r²SCAN+rVV10 single point with Bader charges (8 atoms, 336 k-points, spin-polarised): 5.5 min on 16 vCPUs (Intel Xeon)."]}}